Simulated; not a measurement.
{"formula": "Sc2TiCo2", "space_group": "C2/c", "property": "magnetic ground state among collinear orders", "method": {"name": "r²SCAN", "program": "dft", "known_error": "On metals of V to Ni other than oxides and halides in our tests, it told rightly whether a magnet has a net moment or is an antiferromagnet in 82 of 96, made strong magnets' net moments 14% too large on average, and gave moments to 13 of 22 that have no magnetic order. Its competing phases and elements may have used any of our builds. Put on one zero, their energies agreed within 0.13 meV per atom in nine of ten, but about one magnetic run in fifty ended in another state."}, "notes": ["The moments are spins alone, and a site's is that within a sphere whose radius is about 0.4 of its atom's shortest bond.", "r²SCAN puts the magnetic metals Cr, Fe and Co too low in energy beside many of their compounds, so one that has been made can seem unstable, most of all where that element is among its competing phases.", "Plain r²SCAN's moments in the antiferromagnetic metals that we tested were about right where the measured ones are large, but 1 to 2 μB too high where those are about 2 μB or less. Plain r²SCAN also gives moments, small or large, to many metals that have no magnetic order."], "caution": "Some of these results are doubtful; see the notes after them.", "values": {"magnetic_order": "antiferromagnetic", "kind_of_order_is_decided_in_this_method": false, "net_moment_μB_per_formula_unit": 0.0, "site_moments_μB": {"Co": [0.17, -0.17]}}, "structure": {"cell": {"a": 9.123, "b": 5.215, "c": 7.107, "beta": 102.73}, "sites": [["Sc", "8f", 0.1468, 0.136, 0.1458], ["Ti", "4e", 0, 0.6106, 0.25], ["Co", "8f", 0.1407, 0.3519, 0.4995]], "relaxed_in": "r²SCAN", "starting_structure": "a calculated one from the Alexandria database"}, "ground_state": {"method": "r²SCAN", "program": "dft", "energy_above_hull_meV_per_atom": 120}, "notes_on_the_results": {"notes": ["The magnetic order is undecided, since the lowest states are too close to rank with confidence. The values are for one of them. Spins are parallel out to 3.00 Å, and opposed in all of the Co–Co pairs at 3.87 Å and in all at 3.89 Å. The spins form alternating (001) layers, 3.5 Å apart. DFT often gives a metal weak moments that the real one lacks, so this one's may not be real.", "This is the lowest state found from ten collinear starts. With the full k-points, and relaxed only where that promised a gain, this state lies 0.1 meV per Co below the state without moments. Relaxing this order promised next to no gain, so its structure is the one to which the parallel start relaxed."]}}